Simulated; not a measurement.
{"formula": "K2CeCu2Se4", "space_group": "C2/m", "property": "Bader charges", "method": {"name": "r²SCAN+rVV10, with Bader's analysis of the density", "program": "our DFT code", "known_error": "In our tests on over 100 crystals, our DFT code's and VASP's mean charges of an element differed by 0.01 e in the median, and by about 0.3 e at most, in perchlorates, where our DFT code's match a calculation with all the electrons."}, "notes": ["Sites are numbered by element in the order of the structure's list, and are given only where an element's atoms differ by 0.05 e or more.", "A Bader charge is not an oxidation state: in a salt it's usually smaller, and in an alloy it also counts how the atoms share the space.", "Our own script averages the atoms' charges, and gives any maximum of the density on a bond between two like atoms of a non-metal or metalloid to those atoms.", "The remaining notes are on the crystal's structure and ground state.", "r²SCAN leaves the 4f electron of trivalent Ce at the Fermi level, which can make an insulator a metal. A partly filled 4f shell has several states in r²SCAN, and a calculation can end in one that is up to 0.1 eV per atom above the lowest.", "r²SCAN+rVV10 puts Cu's and Ag's filled d levels too high, so such a compound's gap is typically 0.6 to 1.1 eV too narrow, and can close."], "caution": "The crystal's structure or ground state is in some doubt; see the notes after the results.", "values": {"mean_charges_e": {"K": 0.8, "Ce": 1.8, "Cu": 0.37, "Se": -1.03}, "charges_of_unlike_sites_e": {"Se1": -0.99, "Se2": -1.08}, "mean_basin_volumes_Å3": {"K": 21.2, "Ce": 19.1, "Cu": 14.3, "Se": 33.0}}, "structure": {"cell": {"a": 14.856, "b": 4.088, "c": 7.779, "beta": 109.84}, "sites": [["K", "4i", 0.1358, 0, 0.5625], ["Ce", "2a", 0, 0, 0], ["Cu", "4i", 0.3192, 0, 0.0117], ["Se", "4i", 0.2025, 0, 0.18], ["Se", "4i", 0.4786, 0, 0.2418]], "relaxed_in": "r²SCAN+rVV10", "starting_structure": "a calculated one, made by putting other elements into a structure from the Materials Project or the Crystallography Open Database and relaxing it with the learned potential PET-OMat"}, "ground_state": {"method": "r²SCAN+rVV10", "program": "our DFT code", "energy_above_hull_meV_per_atom": 0, "magnetic_order": "none"}, "notes_on_the_results": {"notes": ["The remaining notes are on the crystal's structure and ground state.", "Its Ce comes out tetravalent, with no moment, which is doubtful in a compound without N, O, F or Cl: in our tests Ce was trivalent in all 30 such compounds that had a gap and a measured structure, though most of their formulas ask for that. So the real crystal, if it exists, may have moments on Ce, and then a narrower gap or none, whatever the method's usual error."]}, "run_times": {"this_property": ["Our DFT code, r²SCAN+rVV10 single point with Bader charges (9 atoms, 200 k-points): 16 s on 16 vCPUs (Intel Xeon)."]}}